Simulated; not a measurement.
{"formula": "CsLi2ScI6", "space_group": "R-3", "property": "electric field gradients and quadrupole couplings", "method": {"name": "r²SCAN+rVV10", "program": "dft", "known_error": "In our tests on 74 crystals, 83 quadrupole couplings of various elements lay typically 10% from the measured ones, and within 25% four times in five, though small ones can be far off."}, "notes": ["The gradients are for atoms at rest. Vzz is the tensor's principal value of largest size. A coupling is the size of eQVzz/h, for the isotope's tabulated quadrupole moment Q (Stone, IAEA, INDC(NDS)-0833, 2021).", "Spin–orbit coupling is left out, which can move the gradients at and beside I. In our tests it moved some heavy elements' by next to nothing, and Bi's in Bi₂Se₃ by over half.", "The remaining notes are on the crystal's structure and ground state.", "The gap of a halide in r²SCAN+rVV10 is typically 25 to 35% too narrow, by our tests.", "With spin–orbit coupling a gap in r²SCAN+rVV10 is usually too narrow, so it needn't be nearer the real one than the gap without."], "values": {"sites": {"Cs": {"Vzz_1e21_V_per_m2": -5.66, "asymmetry": 0.0, "isotope": "133Cs", "quadrupole_coupling_size_MHz": 0.47, "highest_NQR_line_MHz": 0.101}, "Li": {"Vzz_1e21_V_per_m2": 0.0}, "Sc": {"Vzz_1e21_V_per_m2": -0.122, "asymmetry": 0.0, "isotope": "45Sc", "quadrupole_coupling_size_MHz": 0.65, "highest_NQR_line_MHz": 0.139}, "I": {"Vzz_1e21_V_per_m2": 15.3, "asymmetry": 0.04, "Vzz_axis": "towards a neighbouring Sc", "isotope": "127I", "quadrupole_coupling_size_MHz": 255, "highest_NQR_line_MHz": 76.4}}}, "structure": {"cell": {"a": 7.321, "c": 27.101}, "sites": [["Cs", "3a", 0, 0, 0], ["Li", "6c", 0, 0, 0.1669], ["Sc", "3b", 0, 0, 0.5], ["I", "18f", 0.0067, 0.3264, 0.4387]], "relaxed_in": "r²SCAN+rVV10", "starting_structure": "a calculated one from the Alexandria database"}, "ground_state": {"method": "r²SCAN+rVV10", "program": "dft", "energy_above_hull_meV_per_atom": 41, "magnetic_order": "none"}, "notes_on_the_results": {"notes": ["Among the atoms of I, Vzz lies along 3 different directions.", "By Löwdin's projections, I's p orbital along the axis of Vzz holds 1.74 electrons, and the two across it 1.87 each on average. These counts move charge from anions to cations, so they compare only between sites with like neighbours, and to about 0.03 electron. In our tests an imbalance of under 0.2 electron followed the gradient poorly.", "At Li, Vzz is under 0.005 in size, and is counted as zero."]}, "run_times": {"this_property": ["r²SCAN+rVV10 single point with electric field gradients (10 atoms, 100 k-points): 59 s on 4 vCPUs (Intel Xeon).", "r²SCAN+rVV10 single point (10 atoms, 100 k-points): 76 s on 4 vCPUs (Intel Xeon).", "Together these used 9.0 vCPU-minutes."]}}